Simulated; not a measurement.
{"molecule": "FeCl3", "what": "How iron trichloride ionises, takes up an electron and breaks into ions, in the gas", "formula": "Cl3Fe", "about": "Each species is calculated as one molecule in vacuum, in its lowest form found. Molecules are chosen to fill series, and some have never been made.", "series": ["The ions of MCl3, in the gas", "The ions of FeX3, in the gas", "The ions of FeClₙ, in the gas", "Ions by the loss of Cl from MCl3, in the gas", "Ions by the loss of X from FeX3, in the gas", "Ions by the loss of Cl from FeClₙ, in the gas"], "method": {"program": "PySCF 2.15.1, with density fitting. Our own code converges most of its orbitals, by direct minimisation, moves the atoms, and does some of its sums in a faster order.", "structures": "Relaxed in ωB97X-D3(BJ) and def2-TZVP (def2-SVP on C and H past 12 atoms), with core potentials beyond Kr, and with diffuse s and p functions for an anion. Differences of its forces gave the harmonic vibrations. Hirshfeld's charges and spins rest on spherical, spin-restricted Hartree–Fock atoms in their ground configurations, with fractional fillings.", "search": "A neutral's shapes, conformers and spins were searched with the learned potential OrbMol-v2, and then with DFT. Each ion was relaxed in its likely spins, first in def2-SVP, from the neutral's structure, from forms that the potential proposed and, with up to 8 atoms, from stretched and bent ones. It's the lowest form that any start reached, even if its bonds changed. Other isomers weren't searched for, and may lie lower.", "energies": "Differences of single points on those structures, with all electrons and scalar relativity (X2C), in x2c-TZVPPall with diffuse s, p and d functions (on H, x2c-TZVPall with a diffuse s). Each electronic state is the lowest found in ωB97X-D3(BJ), and the other methods start from it. Open shells are unrestricted, and so is a singlet where that was found to lower it. The main method is ωB97M-V, whose VV10 term is added after convergence, and B2GP-PLYP is a double hybrid. Each species has the spin that is lowest in ωB97M-V, unless all three other functionals put another lower. PBE0, and r²SCAN more so, tend to spread a hole or an extra electron too widely, which makes such ions too stable. An anion counts only if it holds its electron, in ωB97M-V and at its own structure, since the energy of one that doesn't depends on the basis.", "CCSD(T)": "On BHandHLYP's determinant of the same state, in x2c-QZVPPall with diffuse s to f functions (on H, x2c-TZVPPall with diffuse s and p). The empty orbitals are cut to the natural ones with fillings over about 10⁻⁴, and MP2 adds the rest. The valence is correlated, with the outer core of groups 1 to 12 and the filled d shell of groups 13 and 14. It isn't extrapolated to a complete basis.", "shared_terms": "Every method's value includes the same spin–orbit shift, from two-component X2C with Boettger's screening, in a split-valence basis, with 30% exact and 70% non-collinear Slater exchange, whose spin part is scaled where a transition metal's spin would otherwise change. In tests that scaling itself lowered a state by up to 0.14 eV (2% of an ionisation energy), and which states had it isn't recorded. The shift can also miss much of a degenerate level's lowering, which matters most in small radicals of heavy metals. Adiabatic values and thresholds are for 0 K, with the same unscaled zero-point energies. Vertical ones have none. An affinity is positive where the anion lies below the neutral.", "neutrals_whose_search_was_refined_in_PBE0-D3(BJ)_in_dft": ["FeCl3", "FeCl2"]}, "checks_against_measurements": ["On 24 measured vertical ionisation energies of transition metals' compounds (d⁰ and d¹⁰ halides and oxides, metallocenes and two carbonyls), ωB97M-V is off by a mean of 0.22 eV (2.3%), which passes the limit of 5% that was set beforehand, as do its trends. It had no case like this one, so this counts as unchecked.", "On 23 measured adiabatic ionisation energies of transition metals' compounds (small oxides, carbonyls, Cp compounds and three monofluorides), ωB97M-V is off by a mean of 0.22 eV (2.9%), which passes the limit of 5% that was set beforehand, as do its trends. It had no case like this one, so this counts as unchecked.", "On 36 measured adiabatic electron affinities of transition metals' compounds (mostly oxides and carbonyls, with only two halides), ωB97M-V is off by a mean of 0.20 eV (9.8%), which passes the limit of 12% that was set beforehand, as do its trends. It had no case like this one, so this counts as unchecked.", "On 14 measured vertical detachment energies (two thirds of them of metal halides' closed-shell anions), ωB97M-V is off by a mean of 0.13 eV (2.7%), but that is too few to judge. It gave no value for 1 more. Its mean signed error is -2.0%, and its largest is 0.22 eV. Its differences between related molecules are 17% off, and 5 of the 5 that are clearly not zero have the right sign. The other methods' mean errors are PBE0-D3(BJ) 11.1% on 14, r²SCAN-D4 15.0% on 14, B2GP-PLYP-D3(BJ) 5.4% on 14, CCSD(T) 1.2% on 14.", "On 16 measured thresholds of dissociative ionisation (of halomethanes, three hydrides and three carbonyls), ωB97M-V is off by a mean of 0.25 eV (2.1%), which passes the limit of 3% that was set beforehand, as do its trends. It had no case like this one, so this counts as unchecked.", "Vertical affinities and the other thresholds have no check of their own."], "check_of_the_search": "120 of these molecules, of up to 25 atoms, were drawn at random and calculated again from other starts, with twice the search. Of 63 main-group ones, 59 kept their ionisation energies and adiabatic affinity within 0.05 eV (about 0.5% of an ionisation energy), and in 1 a value changed by over 0.2 eV or only one search found the ion. Of 57 with a transition metal, 54 kept their ionisation energies and adiabatic affinity within 0.05 eV (about 0.5% of an ionisation energy), and in none a value changed by over 0.2 eV or only one search found the ion.", "check_in_a_second_code": "Psi4 1.11 repeated ωB97M-V's single points for 56 small molecules drawn at random, from its own first guess and with no search for the electronic state. Of 99 adiabatic ionisation energies and affinities, 88 agree within 0.02 eV (about 0.2% of an ionisation energy, or 1% of an affinity), and 9 differ by over 0.1 eV. In 8 of those Psi4's total energies are the higher, as they would be if it stopped in a higher state. The median difference is 0.3 meV. ", "doubts": ["Some of these results are doubtful; see the notes after them."], "ionisation": {"vertical_ionisation_energy": {"eV": {"ωB97M-V": 11.49, "PBE0-D3(BJ)": 11.15, "r²SCAN-D4": 10.97, "B2GP-PLYP-D3(BJ)": 11.31, "CCSD(T)": 11.56}, "agreement": "They agree on its sign, and span 0.59 eV (5% of ωB97M-V's).", "of_which_eV": {"spin–orbit": 0.0}}, "adiabatic_ionisation_energy": {"eV": {"ωB97M-V": 11.18, "PBE0-D3(BJ)": 10.99, "r²SCAN-D4": 10.85, "B2GP-PLYP-D3(BJ)": 11.21, "CCSD(T)": 11.23}, "agreement": "They agree on its sign, and span 0.38 eV (3% of ωB97M-V's).", "of_which_eV": {"zero-point": -0.01, "spin–orbit": 0.0}}, "the_ion's_relaxation_from_the_neutral's_structure_in_ωB97M-V_eV": -0.29, "the_orbital_that_is_emptied_in_ωB97M-V": {"percent_on": {"Cl 3p": 100}, "rms_radius_Å": 2.4, "without_that_electron_it_is_a": "septet"}}, "attachment": {"vertical_electron_affinity": {"eV": {"ωB97M-V": 4.06, "PBE0-D3(BJ)": 3.75, "r²SCAN-D4": 3.44, "B2GP-PLYP-D3(BJ)": 3.97, "CCSD(T)": 3.83}, "agreement": "They agree on its sign, and span 0.62 eV (15% of ωB97M-V's).", "of_which_eV": {"spin–orbit": 0.0}}, "adiabatic_electron_affinity": {"eV": {"ωB97M-V": 4.31, "PBE0-D3(BJ)": 3.97, "r²SCAN-D4": 3.59, "B2GP-PLYP-D3(BJ)": 4.24, "CCSD(T)": 4.02}, "agreement": "They agree on its sign, and span 0.72 eV (17% of ωB97M-V's).", "of_which_eV": {"zero-point": 0.02, "spin–orbit": 0.0}}, "anion's_vertical_detachment_energy": {"eV": {"ωB97M-V": 4.59, "PBE0-D3(BJ)": 4.24, "r²SCAN-D4": 3.84, "B2GP-PLYP-D3(BJ)": 4.52, "CCSD(T)": 4.34}, "agreement": "They agree on its sign, and span 0.75 eV (16% of ωB97M-V's).", "of_which_eV": {"spin–orbit": 0.0}}, "the_ion's_relaxation_from_the_neutral's_structure_in_ωB97M-V_eV": -0.24, "the_extra_electron's_orbital_in_the_relaxed_anion_in_ωB97M-V": {"percent_on": {"Fe 3d": 90, "Fe 4s": 8}, "rms_radius_Å": 0.9, "without_that_electron_it_is_a": "sextet"}}, "breaking": {"a_threshold_is": "The least energy that an electron has to bring, for two parts at rest in their lowest forms. An ion can appear later than that, since no barrier or rate of breaking is calculated, and attachment happens only at the molecule's resonances, which aren't calculated either. A negative threshold means that the step gives out energy. To break a bond into neutrals or an ion pair, an electron usually has to excite the molecule first, which can take several eV more than the energy given. Only the breaks that are listed were calculated, and another, such as one within a ligand or the loss of H2 or HX, may need less.", "breaks": [{"parts": [{"species": "FeCl2", "name": "iron dichloride", "spins": {"FeCl2": "quintet", "FeCl2⁺": "sextet", "FeCl2⁻": "quartet"}, "in_ωB97M-V_eV": {"adiabatic ionisation energy": 10.37, "adiabatic electron affinity": 2.13}}, {"species": "Cl", "name": "chlorine atom", "spins": {"Cl": "doublet", "Cl⁺": "triplet", "Cl⁻": "singlet"}, "in_ωB97M-V_eV": {"adiabatic ionisation energy": 12.99, "adiabatic electron affinity": 3.59}}], "thresholds": [{"bond dissociation energy at 0 K": "FeCl3 → FeCl2 + Cl", "eV": {"ωB97M-V": 2.15, "PBE0-D3(BJ)": 2.39, "r²SCAN-D4": 2.93, "B2GP-PLYP-D3(BJ)": 2.16, "CCSD(T)": 2.44}, "agreement": "They agree on its sign, and span 0.78 eV (36% of ωB97M-V's).", "of_which_eV": {"zero-point": -0.04, "spin–orbit": -0.04}}, {"dissociative ionisation": "e⁻ + FeCl3 → FeCl2⁺ + Cl + 2 e⁻", "eV": {"ωB97M-V": 12.52, "PBE0-D3(BJ)": 12.45, "r²SCAN-D4": 12.54, "B2GP-PLYP-D3(BJ)": 12.43, "CCSD(T)": 12.54}, "agreement": "They agree on its sign, and span 0.11 eV (1% of ωB97M-V's).", "of_which_eV": {"zero-point": -0.03, "spin–orbit": -0.04}, "dissociation_energy_of_FeCl3⁺_into_these_in_ωB97M-V_eV": 1.33}, {"dissociative ionisation": "e⁻ + FeCl3 → FeCl2 + Cl⁺ + 2 e⁻", "eV": {"ωB97M-V": 15.13, "PBE0-D3(BJ)": 15.36, "r²SCAN-D4": 15.96, "B2GP-PLYP-D3(BJ)": 15.04, "CCSD(T)": 15.34}, "agreement": "They agree on its sign, and span 0.92 eV (6% of ωB97M-V's).", "of_which_eV": {"zero-point": -0.04, "spin–orbit": -0.02}, "dissociation_energy_of_FeCl3⁺_into_these_in_ωB97M-V_eV": 3.95}, {"dissociative attachment": "e⁻ + FeCl3 → FeCl2⁻ + Cl", "eV": {"ωB97M-V": 0.02, "PBE0-D3(BJ)": 0.48, "r²SCAN-D4": 0.86, "B2GP-PLYP-D3(BJ)": 0.23, "CCSD(T)": 0.48}, "agreement": "They leave its sign open, as one is within 0.05 eV of zero, and span 0.84 eV.", "of_which_eV": {"zero-point": -0.05, "spin–orbit": -0.04}, "dissociation_energy_of_FeCl3⁻_into_these_in_ωB97M-V_eV": 4.33}, {"dissociative attachment": "e⁻ + FeCl3 → FeCl2 + Cl⁻", "eV": {"ωB97M-V": -1.44, "PBE0-D3(BJ)": -1.13, "r²SCAN-D4": -0.64, "B2GP-PLYP-D3(BJ)": -1.35, "CCSD(T)": -1.08}, "agreement": "They agree on its sign, and span 0.80 eV (56% of ωB97M-V's).", "of_which_eV": {"zero-point": -0.04, "spin–orbit": 0.0}, "dissociation_energy_of_FeCl3⁻_into_these_in_ωB97M-V_eV": 2.88}, {"ion pair": "e⁻ + FeCl3 → FeCl2⁺ + Cl⁻ + e⁻", "eV": {"ωB97M-V": 8.93, "PBE0-D3(BJ)": 8.93, "r²SCAN-D4": 8.97, "B2GP-PLYP-D3(BJ)": 8.93, "CCSD(T)": 9.02}, "agreement": "They agree on its sign, and span 0.09 eV (1% of ωB97M-V's).", "of_which_eV": {"zero-point": -0.03, "spin–orbit": 0.0}}]}], "notes": ["In ωB97M-V the lowest dissociative ionisation here is e⁻ + FeCl3 → FeCl2⁺ + Cl + 2 e⁻, at 12.52 eV. It's the lowest in the other methods too.", "In ωB97M-V the lowest dissociative attachment here is e⁻ + FeCl3 → FeCl2 + Cl⁻, at -1.44 eV. It's the lowest in the other methods too."]}, "structures": [{"species": "FeCl3", "spin": "sextet", "⟨S²⟩_in_ωB97M-V": 8.76, "in_ωB97X-D3(BJ)": {"parts": [{"part": "Fe", "count": 1, "Hirshfeld_charge_e": 0.52, "Hirshfeld_spin": 4.06}, {"part": "Cl", "count": 3, "distances_Å": {"Fe–Cl": 2.122}, "Hirshfeld_charge_e": -0.17, "Hirshfeld_spin": 0.31}], "angles_degrees": {"Cl–Fe–Cl": [120]}, "zero_point_energy_eV": 0.103, "harmonic_wavenumbers_cm⁻¹": "97 108 108 377 482 482", "atoms_Å": "Fe 0.000 0.000 0.000; Cl -1.400 0.908 -1.310; Cl 0.242 0.736 1.975; Cl 1.160 -1.647 -0.666"}}, {"species": "FeCl3⁺", "spin": "quintet", "⟨S²⟩_in_ωB97M-V": 6.83, "spins_relaxed": ["singlet", "triplet", "quintet", "septet"], "electronic_energies_of_other_low_spins_over_this_one_eV": {"septet": {"ωB97M-V": 0.02, "PBE0-D3(BJ)": 0.01, "r²SCAN-D4": 0.11, "B2GP-PLYP-D3(BJ)": -0.07}}, "starts_relaxed": {"by the learned potential": 58, "by DFT": 17}, "in_ωB97X-D3(BJ)": {"parts": [{"part": "Fe", "count": 1, "Hirshfeld_charge_e": 0.68, "Hirshfeld_spin": 4.02}, {"part": "Cl", "count": 2, "distances_Å": {"Fe–Cl": 2.161}, "Hirshfeld_charge_e": 0.13, "Hirshfeld_spin": -0.24}, {"part": "Cl", "count": 1, "distances_Å": {"Fe–Cl": 2.053}, "Hirshfeld_charge_e": 0.05, "Hirshfeld_spin": 0.46}], "angles_degrees": {"Cl–Fe–Cl": [78, 141]}, "zero_point_energy_eV": 0.089, "harmonic_wavenumbers_cm⁻¹": "21 71 129 297 364 548", "atoms_Å": "Fe 0.000 0.000 0.000; Cl -1.232 0.308 -1.748; Cl 0.315 0.758 1.882; Cl 0.648 -1.609 -1.289"}}, {"species": "FeCl3⁻", "spin": "quintet", "⟨S²⟩_in_ωB97M-V": 6.02, "spins_relaxed": ["singlet", "triplet", "quintet"], "starts_relaxed": {"by the learned potential": 30, "by DFT": 9}, "in_ωB97X-D3(BJ)": {"parts": [{"part": "Fe", "count": 1, "Hirshfeld_charge_e": 0.21, "Hirshfeld_spin": 3.61}, {"part": "Cl", "count": 3, "distances_Å": {"Fe–Cl": 2.236}, "Hirshfeld_charge_e": -0.4, "Hirshfeld_spin": 0.13}], "angles_degrees": {"Cl–Fe–Cl": [120]}, "zero_point_energy_eV": 0.083, "harmonic_wavenumbers_cm⁻¹": "92 94 119 293 371 371", "atoms_Å": "Fe 0.000 0.000 0.000; Cl -1.083 1.245 -1.509; Cl 0.078 0.647 2.139; Cl 1.009 -1.894 -0.629"}}], "notes_on_the_results": {"doubts": ["ωB97M-V is 0.46 eV from CCSD(T) for e⁻ + FeCl3 → FeCl2⁻ + Cl (and over 0.35 eV for 1 more threshold), so the main value is unsure.", "The methods disagree on the spin of FeCl3⁺: the septet is lower in B2GP-PLYP-D3(BJ), by up to 0.07 eV. The relaxed FeCl3⁺ is taken as the quintet in every method.", "In ωB97M-V, FeCl3⁺ is a mixture of spins (⟨S²⟩ is 6.83, against 6.00 for a pure quintet), and no energy is corrected for that.", "In the reference determinant of B2GP-PLYP-D3(BJ), FeCl2⁻ is a mixture of spins (⟨S²⟩ is 4.17, against 3.75 for a pure quartet), which makes B2GP-PLYP-D3(BJ) less sure."]}, "run_times": ["ωB97X-D3(BJ) relaxations of a neutral species, with its vibrations, and its single points in four functionals and with spin–orbit coupling, and its ions at that structure, its Hartree–Fock orbitals and its dipole in small fields, in PySCF, 3 runs (1 to 4 atoms): 20 to 442 s each on 4 vCPUs (AMD EPYC).", "CCSD(T) in a quadruple-zeta basis, in PySCF, 6 runs (4 atoms): 657 to 1,512 s each on 16 vCPUs (AMD EPYC).", "search over the ions' shapes, conformers and spins, with the learned potential OrbMol-v2, 2 runs (3 to 4 atoms): 18 to 27 s each on 4 vCPUs (AMD EPYC).", "ωB97X-D3(BJ) relaxations of a cation, with its vibrations, and its single points in four functionals and with spin–orbit coupling, in PySCF, 3 runs (1 to 4 atoms): 14 to 1,014 s each on 4 vCPUs (AMD EPYC).", "ωB97X-D3(BJ) relaxations of an anion, with its vibrations, and its single points in four functionals and with spin–orbit coupling, in PySCF, 3 runs (1 to 4 atoms): 13 to 543 s each on 4 vCPUs (AMD EPYC).", "CCSD(T) in a quadruple-zeta basis, in PySCF, 6 runs (3 atoms): 174 to 377 s each on 8 vCPUs (AMD EPYC).", "CCSD(T) in a quadruple-zeta basis, in PySCF, 3 runs (1 atoms): 6 to 10 s each on 4 vCPUs (AMD EPYC)."]}